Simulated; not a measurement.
{"formula": "CaY2IrO6", "space_group": "P2_1/c", "property": "relaxed structure and formation energy", "method": {"name": "r²SCAN", "program": "Our DFT code, and our DFT code for spin–orbit coupling, in r²SCAN's locally collinear form", "known_error": "On oxides and halides in our tests, it missed measured formation enthalpies by 0.07 eV per atom and volumes by 1% on average. Its competing phases and elements may have used any of our builds. Put on one zero, their energies agreed within 0.13 meV per atom in nine of ten, but about one magnetic run in fifty ended in another state."}, "notes": ["The values with spin–orbit coupling rest on a further run, with no atom moved and the spins started along c. All the others leave it out. In our tests on six compounds, our DFT code and VASP differed by 0.01 eV per atom on average in the coupling's effect on the formation energy.", "The hull is built from a list of measured and predicted phases of these elements, in the same method. Most of those were relaxed by a learned potential and then loosely by DFT, which in a few left the potential's cell as it was.", "In our tests the cohesive energies of 22 transition metals missed by 0.4 eV per atom on average, and a compound carries its elements' errors in proportion.", "A label such as O1 counts that element's sites, in the structure's order.", "The formation energy is relative to fcc Ca, hcp Y (ferromagnetic in r²SCAN, unlike the real metal; the moments lower that metal by about 40 meV per Y atom), fcc Ir and O₂ molecules.", "Our list of phases has no other structure of this formula, so none was compared.", "Its gap is called direct or indirect in the zone of the magnetic cell, which is twice as large as the crystal's primitive cell and folds its bands.", "The magnetic orders were compared without spin–orbit coupling, which is strong on Ir, and can change which is lowest.", "r²SCAN can choose the wrong magnetic order, or give one to a crystal that really has none."], "caution": "Some of these results are doubtful; see the notes after them.", "values": {"formation_energy_eV_per_atom": -2.794, "energy_above_hull_meV_per_atom": 95, "cohesive_energy_eV_per_atom": 6.24, "band_gap_eV": 0.28, "gap_is_direct": false, "least_direct_gap_eV": 0.38, "density_g_per_cm3": 6.66, "volume_Å3_per_atom": 12.63, "magnetic_order": "antiferromagnetic", "kind_of_order_is_decided_in_this_method": false, "net_moment_μB_per_formula_unit": 0.0, "formation_energy_with_spin_orbit_eV_per_atom": -2.818, "band_gap_with_spin_orbit_eV": 0.45, "dimensions_of_bonding": 3, "is_polar": false, "nearest_neighbours_Å": {"Ir–O": 1.99, "Y–O": 2.21, "Ca–O": 2.23}, "neighbours": {"Y": "8 O at 2.21 to 2.93 Å [1 more O at 3.51 Å]", "Ca": "6 O (2 at 2.23, 2 at 2.28 and 2 at 2.30 Å) [CaO₆ octahedron, angles 83 to 97°]", "Ir": "6 O (2 at 1.99, 2 at 2.01 and 2 at 2.07 Å) [IrO₆ octahedron, angles 86 to 94°]", "O1": "1 Ir at 1.99 Å, 1 Ca at 2.23 Å and 3 Y (1 at 2.26, 1 at 2.68 and 1 at 2.76 Å)", "O2": "1 Ir at 2.01 Å, 3 Y (1 at 2.28, 1 at 2.55 and 1 at 2.93 Å) and 1 Ca at 2.28 Å", "O3": "1 Ir at 2.07 Å, 2 Y at 2.21 and 2.27 Å and 1 Ca at 2.30 Å"}, "shortest_distances_of_other_pairs_Å": {"Y–Ca": 3.19, "Y–Ir": 3.23, "Y–Y": 3.85, "Ca–Ir": 3.98}, "lowest_mixture_of_other_formulas": [{"formula": "Y2O3", "space_group": "Ia-3", "share_of_atoms": 0.425, "formation_energy_eV_per_atom": -3.871, "structure_is_from": "the Materials Project"}, {"formula": "Ca5Ir3O12", "space_group": "P-62m", "share_of_atoms": 0.4, "formation_energy_eV_per_atom": -2.159, "structure_is_from": "OQMD"}, {"formula": "Y2Ir2O7", "space_group": "Fd-3m", "share_of_atoms": 0.165, "formation_energy_eV_per_atom": -2.303, "structure_is_from": "the Materials Project"}, {"formula": "Ir", "share_of_atoms": 0.01}], "energy_above_that_mixture_meV_per_atom": 95}, "structure": {"cell": {"a": 5.459, "b": 5.807, "c": 9.692, "beta": 124.71}, "sites": [["Y", "4e", 0.2271, 0.0668, 0.7453], ["Ca", "2a", 0, 0, 0], ["Ir", "2d", 0.5, 0, 0.5], ["O", "4e", 0.1382, 0.1735, 0.4419], ["O", "4e", 0.259, 0.7077, 0.4232], ["O", "4e", 0.4094, 0.0745, 0.2667]], "relaxed_in": "r²SCAN", "before_relaxation": {"source": "a guess, made by putting other elements into a known structure and scaling its cell", "space_group": "P2_1/c", "cell": {"a": 5.619, "b": 5.739, "c": 9.765, "beta": 125.06}, "sites": [["Y", "4e", 0.2383, 0.0486, 0.7492], ["Ca", "2a", 0, 0, 0], ["Ir", "2d", 0.5, 0, 0.5], ["O", "4e", 0.1612, 0.2057, 0.453], ["O", "4e", 0.2507, 0.711, 0.4528], ["O", "4e", 0.3391, 0.0229, 0.2519]]}}, "notes_on_the_results": {"notes": ["DFT reaches this structure both by itself and after a learned potential has taken the relaxation's first steps. No distortion of lower symmetry was looked for, except any that an order of spins or orbitals brings, so the crystal may be unstable against one.", "The lowest orders that were compared lie within 1 meV per magnetic atom of each other, so in this method the crystal would order only below about 10 K, if at all, unless other pairs of spins couple more strongly.", "The crystal's relaxation moved far from the starting structure.", "Through its 8 O, Y shares faces with 1 Ca and 1 Ir, edges with 4 Y, 2 Ca and 2 Ir, and corners with 6 Y, 1 Ca and 1 Ir. Through its 6 O, Ca shares faces with 2 Y, edges with 4 Y, and corners with 2 Y and 6 Ir. Through its 6 O, Ir shares faces with 2 Y, edges with 4 Y, and corners with 2 Y and 6 Ca.", "The magnetic order is undecided, since the lowest states are too close to rank with confidence.", "The gap depends on the order: in r²SCAN and on the same k-points, another state, with a net moment of 1.0 μB per formula unit, has a gap that is 0.19 eV narrower.", "Without a U, the gap in r²SCAN of a compound with moments on an open d shell can be several times too narrow.", "Spin–orbit coupling takes its largest spin moment from 0.49 to 0.06 μB.", "The two runs' gaps are 0.47 eV with the coupling and 0.30 eV without it, and the gap that is given adds that change to the ground state's own.", "With spin–orbit coupling, Ir's spin density can point many ways within each atom, and r²SCAN has no unique form for that. The run with it takes the locally collinear form, which follows the spin's direction at each point. The gap and Ir's spin can depend strongly on that choice, and on the code. The projected form, which is our DFT code's default and takes only the spin along one axis, tends to give narrower gaps, and the multicollinear form wider ones. None is known to be the most accurate. We haven't tested this form's energies or densities of states against another code."]}, "run_times": {"relaxation_and_ground_state": ["The learned potential PET-MAD, first guess at the structure, which DFT may not use (20 atoms): 12 s on 4 vCPUs (AMD EPYC).", "Our DFT code, r²SCAN single point, 2 runs (20 atoms, 36 k-points, spin-polarised): 33 to 35 s each on 4 vCPUs (AMD EPYC).", "Our DFT code, r²SCAN single point, 17 runs: from 7 s (20 atoms, 120 k-points, light settings) to 1.8 min (40 atoms, 200 k-points, spin-polarised) on 16 vCPUs (AMD EPYC), summing to 10 min.", "Our DFT code, r²SCAN relaxation, 3 runs (spin-polarised): from 26 s (20 atoms, 36 k-points, 7 steps) to 50 s (20 atoms, 72 k-points, 13 steps) on 16 vCPUs (AMD EPYC), summing to 2.0 min.", "Our DFT code, r²SCAN single point with band energies, 2 runs (40 atoms, 200 k-points, spin-polarised): 1.9 min (bands at 14 k-points) and 4.0 min (bands at 175 k-points) on 16 vCPUs (AMD EPYC).", "Our DFT code, r²SCAN single point with band energies (40 atoms, 36 k-points, bands at 14 k-points, spin-polarised): 53 s on 16 vCPUs (Intel Xeon).", "Our DFT code, r²SCAN+SOC single point with band energies (40 atoms, 36 k-points, bands at 14 k-points, with a search for the band edges over many further k-points): 11 min on 16 vCPUs (Intel Xeon).", "Together these used 8.1 vCPU-hours."]}}